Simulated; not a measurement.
{"formula": "Cs2TlYF6", "space_group": "Fm-3m", "property": "refractive index and optical absorption", "method": {"name": "r²SCAN by independent particles, moved to HSE06's gap, without excitons, local fields, phonons or spin–orbit coupling", "program": "dft", "known_error": "In our tests on 54 crystals with direct gaps over 1.2 eV, it missed the refractive index measured below the gap by 3% on average, while Abbe numbers were about a quarter too high, and absorption near the edge was often only half the measured."}, "notes": ["The onsets share the error of HSE06's gap. In our tests on ten halides of Tl or Pb, HSE06 without spin–orbit coupling missed the measured gap by 0.3 eV on average, either way.", "In our tests on five halides of Tl or Pb, HSE06's gap with the coupling was 0.4 to 1.0 eV narrower than the measured one.", "Coordinates of k are in the reciprocal axes of the conventional cell.", "The remaining notes are on the crystal's structure and ground state.", "The gap of a halide in r²SCAN is typically 25 to 35% too narrow, by our tests.", "With spin–orbit coupling a gap in r²SCAN is usually too narrow, so it needn't be nearer the real one than the gap without."], "caution": "Some of these results are doubtful; see the notes after them.", "values": {"refractive_index_at_long_wavelengths": 1.58, "electronic_permittivity": 2.49, "refractive_index_at_589_nm": 1.59, "abbe_number": 46, "onset_of_direct_absorption_at_1_per_μm_eV": 6.3, "onset_above_band_gap_eV": 0.3, "onset_of_direct_absorption_at_10_per_μm_eV": 6.3, "direct_absorption_at_589_nm_per_μm": 0, "efficiency_of_an_ideal_solar_cell_0.5_μm_thick_by_direct_absorption_percent": 0.0}, "structure": {"cell": {"a": 9.645}, "sites": [["Cs", "8c", 0.25, 0.25, 0.25], ["Tl", "4a", 0, 0, 0], ["Y", "4b", 0.5, 0.5, 0.5], ["F", "24e", 0.2756, 0, 0]], "relaxed_in": "r²SCAN", "starting_structure": "a calculated one from the Materials Project"}, "ground_state": {"method": "r²SCAN", "program": "dft", "energy_above_hull_meV_per_atom": 18, "magnetic_order": "none"}, "notes_on_the_results": {"notes": ["Every transition is moved up by 0.68 eV, which makes the least direct gap 6.30 eV, as in HSE06. The band gap in HSE06 is 6.00 eV, and without phonons nothing is absorbed between the two.", "The transition across r²SCAN's least direct gap, at a point near k = (0.5, 0, 0), is allowed: its Kane energy 2|p|²/m is 2.30 eV, as a mean over polarisations.", "Up to 13 eV, the mean ε₂, smoothed by 0.1 eV, has peaks of 3.3 at 6.8 eV, 1.9 at 9.2 eV, 3.8 at 10.6 eV and 1.5 at 12.1 eV.", "Spin–orbit coupling, which is left out, narrows the least direct gap by 0.40 eV, and may move the onsets by as much."]}, "run_times": {"this_property": ["HSE06 single point with band energies (10 atoms, 3×3×3 k-mesh, bands at 4 k-points): 12 s on 16 vCPUs (Intel Xeon).", "r²SCAN single point with independent-particle optics (10 atoms, 4×4×4 k-mesh, 93 bands, k·p interpolation between the k-points): 18 s on 4 vCPUs (Intel Xeon).", "r²SCAN single point with independent-particle optics (10 atoms, 4×4×4 k-mesh, 1 k-point for the optics, 33 empty bands): 7 s on 4 vCPUs (Intel Xeon).", "Together these used 4.9 vCPU-minutes."]}}